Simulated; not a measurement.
{"formula": "C28H24N2O4S4", "space_group": "P-1", "property": "band gap", "method": {"name": "HSE06, without phonons or spin–orbit coupling, but for the values that name the coupling", "program": "dft", "known_error": ""}, "notes": ["Coordinates of k are in the reciprocal axes of the conventional cell."], "structure": {"cell": {"a": 4.697, "b": 11.044, "c": 12.534, "alpha": 72.19, "beta": 85.22, "gamma": 87.68}, "sites": [["C", "2i", 0.0111, 0.3776, 0.4249], ["C", "2i", 0.0487, 0.1821, 0.5935], ["C", "2i", 0.0714, 0.7366, 0.9275], ["C", "2i", 0.1308, 0.1742, 0.1332], ["C", "2i", 0.1718, 0.4812, 0.3333], ["C", "2i", 0.1969, 0.7364, 0.0237], ["C", "2i", 0.2107, 0.2867, 0.5031], ["C", "2i", 0.266, 0.1755, 0.2273], ["C", "2i", 0.3454, 0.9801, 0.651], ["C", "2i", 0.3554, 0.1194, 0.7575], ["C", "2i", 0.3925, 0.6364, 0.0597], ["C", "2i", 0.4156, 0.5566, 0.9931], ["C", "2i", 0.4486, 0.0703, 0.2618], ["C", "2i", 0.4526, 0.989, 0.1978], ["H", "2i", 0.0268, 0.55, 0.2814], ["H", "2i", 0.0731, 0.8738, 0.4446], ["H", "2i", 0.0971, 0.7767, 0.3537], ["H", "2i", 0.1187, 0.6765, 0.6128], ["H", "2i", 0.1404, 0.5788, 0.5259], ["H", "2i", 0.1424, 0.8054, 0.0678], ["H", "2i", 0.2295, 0.249, 0.2676], ["H", "2i", 0.3107, 0.5336, 0.369], ["H", "2i", 0.3098, 0.4407, 0.2778], ["H", "2i", 0.3352, 0.3399, 0.5436], ["H", "2i", 0.3646, 0.2423, 0.4552], ["H", "2i", 0.5149, 0.6236, 0.1319], ["O", "2i", 0.2715, 0.9335, 0.5822], ["O", "2i", 0.2984, 0.2129, 0.7875], ["N", "2i", 0.2403, 0.0945, 0.6665], ["S", "2i", 0.1968, 0.6092, 0.8829], ["S", "2i", 0.2355, 0.0415, 0.0906]], "relaxed_in": "r²SCAN+rVV10", "starting_structure": "a measured one from the Crystallography Open Database"}, "values": {"band_gap_eV": 1.73, "gap_type": "indirect", "valence_top_at": "zone-boundary point k = (0.5, 0, 0.5)", "conduction_bottom_at": "zone-boundary point k = (0, 0.5, 0.5)", "least_direct_gap_eV": 1.94, "least_direct_gap_at": "zone-boundary point k = (0.5, 0.5, 0.5)", "band_gap_with_spin_orbit_eV": 1.73}, "ground_state": {"method": "r²SCAN+rVV10", "program": "dft", "energy_above_hull_meV_per_atom": 189, "band_gap_eV": 1.22, "magnetic_order": "none"}, "notes_on_the_results": {"notes": ["Spin–orbit coupling doesn't change the gap in r²SCAN on this structure, and so is taken not to change HSE06's.", "The remaining notes are on the crystal's structure and ground state.", "Its volume ends 8% smaller than in the measured structure from which it began. The calculation leaves out thermal and zero-point expansion."]}, "run_times": {"this_property": ["HSE06 single point with band energies (62 atoms, 20 k-points, bands at 5 k-points): 50 s on 32 vCPUs (Intel Xeon).", "r²SCAN single point, 2 runs (62 atoms): 14 s (16 k-points) and 42 s (72 k-points) on 16 vCPUs (Intel Xeon).", "r²SCAN single point with band energies, 3 runs (62 atoms, 16 k-points): from 15 s (bands at 15 k-points) to 47 s (bands at 54 k-points) on 16 vCPUs (Intel Xeon), summing to 1.7 min.", "r²SCAN+SOC single point with band energies (62 atoms, 16 k-points, with a search for the band edges over many further k-points): 52 s on 16 vCPUs (Intel Xeon).", "Together these used 83 vCPU-minutes.", "Of these, the runs added for a study of the band edges with spin–orbit coupling (methods run: r²SCAN, r²SCAN+SOC) used 57 vCPU-minutes.", "A calculation may also rest on runs that weren't added for it."]}}